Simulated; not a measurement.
{"formula": "Sr3NiAg", "space_group": "C2/m", "property": "Bader charges", "method": {"name": "r²SCAN, with Bader's analysis of the density", "program": "our DFT code", "known_error": "In our tests on over 100 crystals, our DFT code's and VASP's mean charges of an element differed by 0.01 e in the median, and by about 0.3 e at most, in perchlorates, where our DFT code's match a calculation with all the electrons."}, "notes": ["Sites are numbered by element in the order of the structure's list, and are given only where an element's atoms differ by 0.05 e or more.", "A Bader charge is not an oxidation state: in a salt it's usually smaller, and in an alloy it also counts how the atoms share the space.", "Our own script averages the atoms' charges, and gives any maximum of the density on a bond between two like atoms of a non-metal or metalloid to those atoms.", "Electrons between the atoms, as in an electride, count as an atom's unless the density has a maximum there."], "caution": "The crystal's structure or ground state is in some doubt; see the notes after the results.", "values": {"mean_charges_e": {"Sr": 0.99, "Ni": -1.31, "Ag": -1.67}, "charges_of_unlike_sites_e": {"Sr1": 0.98, "Sr2": 1.14, "Sr3": 0.87}, "mean_basin_volumes_Å3": {"Sr": 31.8, "Ni": 32.7, "Ag": 50.3}}, "structure": {"cell": {"a": 18.255, "b": 4.177, "c": 9.503, "beta": 100.22}, "sites": [["Sr", "4i", 0.0624, 0, 0.3357], ["Sr", "4i", 0.2227, 0, 0.7086], ["Sr", "4i", 0.394, 0, 0.0419], ["Ni", "4i", 0.2352, 0, 0.0307], ["Ag", "4i", 0.4297, 0, 0.3986]], "relaxed_in": "r²SCAN", "starting_structure": "a calculated one from the Alexandria database"}, "ground_state": {"method": "r²SCAN", "program": "our DFT code", "energy_above_hull_meV_per_atom": 48, "magnetic_order": "ferromagnetic", "kind_of_order_is_decided_in_this_method": false}, "notes_on_the_results": {"notes": ["The remaining notes are on the crystal's structure and ground state.", "The crystal's relaxation moved far from the starting structure.", "The magnetic order is undecided, since the lowest states are too close to rank with confidence. DFT often gives a metal weak moments that the real one lacks, so this one's may not be real."]}, "run_times": {"this_property": ["Our DFT code, r²SCAN single point with Bader charges (10 atoms, 288 k-points, spin-polarised): 2.2 min on 16 vCPUs (AMD EPYC)."]}}